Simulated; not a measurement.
{"formula": "BiIn2Te4", "space_group": "P4/nnc", "property": "electronic permittivity and Born charges", "method": {"name": "HSE06 perturbation theory, with the ions held, on the structure from r²SCAN+rVV10", "program": "dft", "known_error": "In our tests of HSE06 on 19 crystals without moments, the electronic permittivity was typically 2% from the measured one, and at worst 35% too low."}, "notes": ["The indices and the reflectance, at normal incidence, hold well below the gap and above the vibrations, and the polarisability is by Clausius and Mossotti's relation. A single permittivity is a mean over directions, and the single index and the reflectance follow from the mean electronic permittivity. The principal indices are listed lowest first, and the birefringence is their spread.", "Tensors have x along a and y in the plane of a and b, and a Born tensor is that of the atom at its site's listed position, with a row for each direction of the field. An element's sites are numbered in the structure's order.", "The structure's stability wasn't tested in HSE06.", "The values leave out spin–orbit coupling.", "The remaining notes are on the crystal's structure and ground state.", "Without spin–orbit coupling, the gap in r²SCAN+rVV10 of a compound of Pb, Bi or Po can be far wider than the real one, as it is in PbTe and Bi₂Te₃.", "With spin–orbit coupling a gap in r²SCAN+rVV10 is usually too narrow, so it needn't be nearer the real one than the gap without."], "caution": "Some of these results are doubtful; see the notes after them.", "values": {"electronic_permittivity": 10.2, "refractive_index": 3.19, "principal_refractive_indices": [3.11, 3.223, 3.223], "birefringence": 0.113, "reflectance_below_the_gap": 0.273, "electronic_polarisability_Å3_per_formula_unit": 45.4, "electronic_permittivity_tensor": [[10.4, 0, 0], [0, 10.4, 0], [0, 0, 9.67]], "born_charges_e": [{"site": "Bi", "mean": 3.49, "tensor": [[5.22, 1.37, 0], [-1.37, 5.22, 0], [0, 0, 0.05]]}, {"site": "In1", "mean": 2.92, "tensor": [[3.8, 0, 0], [0, 1.53, 0], [0, 0, 3.41]]}, {"site": "In2", "mean": 3.11, "tensor": [[2.68, -1.06, 0], [1.06, 2.68, 0], [0, 0, 3.97]]}, {"site": "Te", "mean": -2.38, "tensor": [[-1.44, 0.06, -0.05], [-0.11, -3.84, 0.22], [0.02, 0.14, -1.86]]}]}, "structure": {"origin_choice": 2, "cell": {"a": 8.384, "c": 14.371}, "sites": [["Bi", "4e", 0.25, 0.25, 0.1386], ["In", "4c", 0.25, 0.75, 0.75], ["In", "4d", 0.25, 0.75, 0], ["Te", "16k", 0.0588, 0.5751, 0.1258]], "relaxed_in": "r²SCAN+rVV10", "starting_structure": "a guess, made by putting other elements into another crystal's structure, and relaxing or resizing it with learned potentials"}, "ground_state": {"method": "r²SCAN+rVV10", "program": "dft", "energy_above_hull_meV_per_atom": 0, "magnetic_order": "none"}, "notes_on_the_results": {"notes": ["Those differ slightly, which adds to the error of any difference between the runs, and can by itself fail a check.", "The field's first k-mesh was too coarse, so HSE06's response is from a finer one.", "Where the gap without exact exchange is narrow or closed, as it is here, HSE06's electronic permittivity can be far off. In our test on PbS, as HSE06 relaxed it, it was 24% too low.", "The remaining notes are on the crystal's structure and ground state.", "The ground state's band edges weren't searched for again with spin–orbit coupling, so its gap with that may be too wide."]}, "run_times": {"this_property": ["HSE06 single point (28 atoms, 8 k-points): 51 s on 16 vCPUs (AMD EPYC).", "HSE06 DFPT permittivity and Born charges with their ground state (28 atoms, 8 k-points): 47 min on 32 vCPUs (Intel Xeon).", "r²SCAN DFPT permittivity and Born charges with their ground state (28 atoms, 8 k-points): 5.2 min on 16 vCPUs (Intel Xeon).", "r²SCAN DFPT permittivity and Born charges with their ground state (28 atoms, 36 k-points, further k-points of its own for the field's response): 2.4 min on 16 vCPUs (AMD EPYC).", "HSE06 DFPT permittivity and Born charges with their ground state (28 atoms, 75 k-points, further k-points of its own for the field's response): 24 min on 32 vCPUs (Intel Xeon).", "Together these used 40 vCPU-hours."]}}